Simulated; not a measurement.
{"formula": "CdZnS2", "space_group": "P-4m2", "property": "large polarons", "method": {"name": "r²SCAN, by Fröhlich's model and Feynman's solution of it, from the band masses, the Born charges and the vibrations at Γ", "program": "dft", "known_error": "In our tests on six simple semiconductors and halides, the electrons' coupling lay within 20% of the value that follows from measurements in five (listed by Devreese, arXiv:cond-mat/0004497) and was half of it in CuCl (whose measured phonon we took from memory), and holes, edges of d or f bands and compounds of Pb, Bi or Po weren't tested."}, "notes": ["Masses are in electron masses, at the polar phonons' energy from each band edge, and α is the Fröhlich coupling. The model leaves out short-range forces, which can trap a carrier whatever its α.", "The remaining notes are on the crystal's structure and ground state.", "The gap in r²SCAN is typically 20 to 30% too narrow, by our tests."], "structure": {"cell": {"a": 3.955, "c": 5.705}, "sites": [["Cd", "1a", 0, 0, 0], ["Zn", "1c", 0.5, 0.5, 0.5], ["S", "2g", 0, 0.5, 0.276]], "relaxed_in": "r²SCAN", "starting_structure": "a calculated one from the Materials Project"}, "values": {"electron_frohlich_coupling": 0.557, "electron_polaron_binding_meV": 22, "electron_polaron_mass_m_e": 0.19, "hole_frohlich_coupling": 1.07, "hole_polaron_binding_meV": 42, "hole_polaron_mass_m_e": 0.81, "mean_longitudinal_polar_phonon_meV": 38}, "ground_state": {"method": "r²SCAN", "program": "dft", "energy_above_hull_meV_per_atom": 20, "magnetic_order": "none"}, "notes_on_the_results": {"notes": ["ε∞ is 5.50 and ε₀ is 8.97, and 1/ε∞ − 1/ε₀, as a mean over directions, is 0.0705. The longitudinal polar modes that screen most lie at about 39 meV.", "Electrons, at Γ: the conductivity mass is 0.18, and α uses ⟨√m⟩² = 0.18. Summed over the polar modes, α is 0.56, and with a mean phonon of 38 meV the length √(ħ/2mω) is 23.7 Å. The polaron is bound by 21.6 meV, and its mass is 0.19.", "Holes, at Γ: the conductivity mass is 0.65, and α uses ⟨√m⟩² = 0.65, over 2 bands. Summed over the polar modes, α is 1.07, and with a mean phonon of 38 meV the length √(ħ/2mω) is 12.3 Å. The polaron is bound by 41.9 meV, and its mass is 0.81. With the band's anisotropy, the coupling is taken to add to the polaron's mass as α = 1.19 would in a round band. By direction and band, the masses run from about 0.16 to 2.7 or more, so one mass stands for them only roughly.", "The remaining notes are on the crystal's structure and ground state.", "Another structure of this formula, one built by analogy in space group I-42d, lies 12 meV per atom below the crystal."]}, "run_times": {"this_property": ["r²SCAN DFPT Γ-point phonons, permittivity and Born charges with their ground state (4 atoms, 150 k-points, further k-points of its own for the field's response): 46 s on 4 vCPUs (AMD EPYC).", "r²SCAN single point with band energies (4 atoms, 96 k-points, bands at 49 k-points): 14 s on 4 vCPUs (Intel Xeon).", "Together these used 4.0 vCPU-minutes."]}}